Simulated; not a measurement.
{"formula": "Sn2PoS6", "space_group": "P-31m", "property": "refractive index and optical absorption", "method": {"name": "r²SCAN with spin–orbit coupling, by independent particles, with the shift that would give HSE06's gap without the coupling, and without excitons, local fields or phonons", "program": "dft", "known_error": "In our tests it missed 15 measured gaps of compounds of Tl, Pb or Bi by 0.4 eV on average, mostly too low, and eight refractive indices were 4% too high."}, "notes": ["Each transition is smeared by 0.1 eV, which limits how well an onset is placed.", "Local fields would lower the index and the absorption most for light polarised perpendicular to its layers. In our tests on four layered semiconductors, that index less the one within the layers was 0.2 to 0.6 too high, so a large birefringence may be half the real one, and a small one many times too small or of the wrong sign.", "The remaining notes are on the crystal's structure and ground state.", "Nearly all the compounds of Po from which the hull is built are copies of like elements' compounds, so a missing competing phase is likelier than usual.", "Without spin–orbit coupling, the gap in r²SCAN+rVV10 of a compound of Pb, Bi or Po can be far wider than the real one, as it is in PbTe and Bi₂Te₃.", "With spin–orbit coupling a gap in r²SCAN+rVV10 is usually too narrow, so it needn't be nearer the real one than the gap without."], "structure": {"cell": {"a": 6.496, "c": 6.013}, "sites": [["Sn", "2c", "1/3", "2/3", 0], ["Po", "1a", 0, 0, 0], ["S", "6k", 0.3522, 0, 0.2481]], "relaxed_in": "r²SCAN+rVV10", "starting_structure": "a guess, made by putting other elements into another crystal's structure, with its cell estimated from like compounds, by learned potentials and a fit to DFT's volumes"}, "values": {"refractive_index_at_long_wavelengths": 3.11, "electronic_permittivity": 9.66, "refractive_index_at_589_nm": 4.13, "refractive_index_at_589_nm_by_polarisation": {"across c": 4.35, "along c": 3.65}, "birefringence_at_long_wavelengths": 0.336, "birefringence_at_589_nm": 0.701, "abbe_number": null, "onset_of_direct_absorption_at_1_per_μm_eV": 1.75, "onset_above_band_gap_eV": 0.14, "onset_of_direct_absorption_at_10_per_μm_eV": 2.11, "direct_absorption_at_589_nm_per_μm": 9.4, "efficiency_of_an_ideal_solar_cell_0.5_μm_thick_by_direct_absorption_percent": 25.4}, "ground_state": {"method": "r²SCAN+rVV10", "program": "dft", "energy_above_hull_meV_per_atom": 0, "magnetic_order": "none"}, "notes_on_the_results": {"notes": ["Every transition is moved up by 0.33 eV, which without the coupling would make the least direct gap 2.48 eV, as in HSE06. The coupling narrows r²SCAN's least direct gap by 0.81 eV, to 1.34 eV, which the shift makes 1.67 eV. It narrows r²SCAN's band gap by 0.31 eV, and the same change turns the 1.92 eV in HSE06 into 1.61 eV.", "The polarisations' onsets lie close together: their spread, from where one reaches 1 per μm to where all do, is 0.03 eV.", "Up to 9 eV, the mean ε₂, smoothed by 0.1 eV, has peaks of 11 at 2.9 eV, 13 at 4.8 eV and 11 at 6.6 eV.", "Light of 589 nm lies above the direct gap, so the index there is the real part of a complex one, which we haven't tested and which can change fast with the wavelength. The mean index doesn't rise from 656 nm to 486, where it is 3.76 and 3.74, so it has no Abbe number.", "Sunlight (AM1.5G) offers 25.2 mA/cm² above the band gap of 1.61 eV, of which a film 500 nm thick on a mirror, with no reflection at its front, absorbs 21.2 by direct transitions. With only the radiative loss of a perfect absorber with that gap, a film's efficiency would be 25.4%.", "Without the coupling, by the same functional and shift, absorption would reach 1 per μm at 2.48 eV, which is 0.56 eV above its band gap of 1.92 eV; the index at 589 nm would be 3.45; a film's efficiency would be 9.4%.", "HSE06's own gap with the coupling is 1.50 eV, where this spectrum takes 1.61."]}, "run_times": {"this_property": ["r²SCAN single point, 2 runs (9 atoms): 6 s (4×4×4 k-mesh) and 17 s (6×6×6 k-mesh) on 4 vCPUs (Intel Xeon).", "r²SCAN single point with band energies, 3 runs (9 atoms, 4×4×4 k-mesh): from 10 s (bands at 45 k-points) to 22 s (bands at 54 k-points) on 4 vCPUs (Intel Xeon), summing to 44 s.", "HSE06 single point with band energies (9 atoms, 81 k-points, bands at 8 k-points): 52 s on 16 vCPUs (Intel Xeon).", "r²SCAN+SOC single point with band energies (9 atoms, 4×4×4 k-mesh, with a search for the band edges over many further k-points): 44 s on 16 vCPUs (AMD EPYC).", "r²SCAN+SOC single point with independent-particle optics (9 atoms, 96 k-points, 6,144-point k-mesh for the optics, 82 empty bands): 74 min on 16 vCPUs (Intel Xeon).", "r²SCAN single point with independent-particle optics (9 atoms, 96 k-points, 6,144-point k-mesh for the optics, 41 empty bands): 3.2 min on 16 vCPUs (Intel Xeon).", "r²SCAN single point with independent-particle optics (9 atoms, 96 k-points, 41 empty bands, k·p interpolation between the k-points): 5.9 min on 4 vCPUs (Intel Xeon).", "Together these used 22 vCPU-hours."]}}